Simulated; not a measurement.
{"subject": "A step of wet etching: the Si–N bond of Si(NHSiH₃)₂(NH₂)–NH₂, attacked in water by HO₂⁻, keeping its O–O bond, with 3 further water molecules", "context": "The cluster is a free molecule that stands for one site of silicon nitride, with no lattice to hold it. The etchant is met in the SC-1 clean. Clusters and etchants are crossed systematically, so this needn't be a workable etch, and one step's rate isn't a film's etch rate.", "cluster_smiles": "N[Si:1](N[SiH3])(N[SiH3])[NH2:2]", "etchant_smiles": "[O-:3]O", "numbered_atoms": "1 is the centre, 2 leaves it, and 3 or an atom like it attacks. Protons on N, O, S and halogens are free to move, so the names are of the starting forms.", "total_charge": -1, "method": {"search": "A learned potential (OrbMol-v2), with a correction for the solvent that we fitted to DFT, searched at random for the complexes, intermediates and saddles, with protons passing directly or by way of the other molecules. It kept only paths on which the named etchant breaks the named bond, though a water may bind the centre too, and which leave the cluster's other bonds whole. So an attack by another of the molecules, on another bond or on a capping group may be faster. Most of that search ran on a quicker network that we taught to copy the potential, which then refined the lowest. All structures are closed shells, so no path by way of radicals, or of the solid's own electrons and holes, was searched.", "structures_and_vibrations": "B3LYP-D4 in PySCF, in a C-PCM continuum of water with SMD's radii (but at least 2 Å for metals), then converged the lowest candidates, followed each saddle downhill to both its ends by relaxations in short steps, and gave the vibrations, by differences of its forces. Its basis is def2-SVP on H to F, and def2-TZVP on heavier atoms without the main groups' f functions, with diffuse functions on N, chalcogens and halogens. Every structure, vibration and energy here is from DFT or beyond. ", "energies": "Final energies are single points by PySCF, in the def2-TZVPD basis with density fitting, in SMD's continuum of water at 25 °C, with SMD18's radii for Br and I and at least 2 Å for each metal. Elements past Kr have def2's scalar-relativistic core potentials, and there is no other relativity, no spin–orbit coupling and no counterpoise correction. The second continuum is C-PCM, with 1.2 times the van der Waals radii (1.32 Å for H, and at least 2.4 Å for metals) and no surface tensions. The values in a vacuum are on the same structures. There most ions with two or more negative charges don't bind their last electrons, which only the basis holds in. CCSD(T) is a composite estimate of its basis limit in a vacuum, with ωB97M-V's solvation energy added: Hartree–Fock in quadruple zeta, MP2's correlation extrapolated from triple and quadruple zeta (both by PySCF), and Psi4's DLPNO-CCSD(T) less its local MP2 in triple zeta, with its normal cut-offs, but for a tight one on pairs and looser ones on triples. The bases are jun-cc-pV(n+d)Z for H, B to F and Al to Cl, cc-pwCVnZ for the d block, and aug-cc-pwCVnZ less its highest diffuse shell for the heavier p block, with core potentials from Cu on. The d block's outer cores and the heavier p block's d shells are correlated, and other cores are frozen. On 14 small reactions of ours, the local approximation was 0.014 eV (0.6% of their mean size) from canonical CCSD(T) on average, and at most 0.04 eV (3%), and bound every complex a little too weakly.", "charges_and_bond_orders": "Charges, Wiberg's bond orders (both in intrinsic atomic orbitals) and frontier levels are ωB97M-V's in SMD. Atoms are numbered by their lines in that point's own structure, and angles are in degrees.", "free_energies": "A free energy adds to each method's energy the zero-point and thermal terms of a rigid rotor and harmonic oscillator, with Grimme's free-rotor entropy for soft modes, at 1 mol/L. Each state is the lowest arrangement that was found for it, with no symmetry number or entropy of conformers, so values are for one bond. Changes of conformer and of hydrogen bonds, the moves of protons away from an intermediate's centre or within the reactants' and products' complexes, and a metal's uptake of water are all taken to be fast.", "barriers_and_rates": "The barrier is the largest rise in free energy along the path, from the separate reactants, their complex, or any intermediate that is reached before that rise's top. B3LYP-D4, with estimated thermal terms, judges which minima off the path are so reached. But where such a minimum seemed deep enough to raise the barrier, and its way in lay within about 30 kJ/mol of that top, ωB97M-V at 25 °C settles it for all methods. Every method's barrier is along the path that is lowest by ωB97M-V, which needn't be its own lowest. Rates are Eyring's, with no tunnelling or recrossing. The continuum is that of pure water at 25 °C at every temperature, which is a rough stand-in for a hot or concentrated bath, and its own entropy is counted in the energy. Bringing molecules together costs a gas's entropy here, so a barrier from the separate reactants probably grows too fast with temperature, by roughly 15 kJ/mol in 100 K, and these rates give no reliable activation energy."}, "known_errors": "These calculations missed their check against measurements, in every method. On 31 measured rates of molecules in water, ωB97M-V's barriers are 13 kJ/mol (17%) off on average, which is over a hundredfold in rate. It orders 49 of 53 clearly different pairs of molecules' rates rightly, but its differences are about as far off as the measured ones are large. Against 19 etch rates of Si, Ge and their compounds, each taken as one site's barrier, it's 27 kJ/mol (30%) off, and orders only 16 of 21 clear pairs rightly, so it doesn't predict selectivities. Its 22 activation energies are 30 kJ/mol (51%) too low on average. No molecule tested an oxidation, fluoride's attack on Si, or any bond of Si or Ge but Si–O, and nothing tested HfO₂, ZrO₂, a low-k film or any III–V compound but AlN. For Si–N bonds, ωB97M-V's barriers are 38 kJ/mol (40%) too low on average against six etch rates of silicon nitride, and they wrongly make it faster than silica in dilute HF. In our own tests, three new searches in place of the one, with an earlier and less thorough way of following them up, moved 102 barriers by 4 kJ/mol (6%) on average, 13 of them by over 10, and by at most 26. Converging and vibrating the structures again in a triple-zeta basis on every atom moved 21 smaller cases' barriers by 1.2 kJ/mol (1.4%) on average, and by at most 4. The forces leave out the grid's response. Adding it, on a finer grid, moved 34 structures' free energies by 0.3 kJ/mol on average (0.4% of a typical barrier), and by at most 3.", "separate_reactants": {"about": "The zero of every level is the cluster alone at 1 mol/L, and the etchant together with its waters at 1 mol/L, each in the continuum. The etchant's waters are arranged as in a further search, for forms with fewer hydrogen bonds, whose softer vibrations lower the free energy. ", "cluster": {"centre": "Si2", "centre's_charge": 1.74, "centre's_neighbours": [{"atoms": "Si2–N3", "group": "NH₂, which leaves", "length_ang": 1.723, "bond_order": 0.78, "charge": -1.05, "hydrogen_bonds_accepted": 0}, {"atoms": "Si2–N1", "group": "NH₂", "length_ang": 1.717, "bond_order": 0.82, "charge": -1.05, "hydrogen_bonds_accepted": 0, "angle_from_the_leaving_atom": 124}, {"atoms": "Si2–N4", "group": "NH(Si)", "length_ang": 1.727, "bond_order": 0.76, "charge": -1.2, "hydrogen_bonds_accepted": 0, "angle_from_the_leaving_atom": 103}, {"atoms": "Si2–N6", "group": "NH(Si)", "length_ang": 1.727, "bond_order": 0.76, "charge": -1.2, "hydrogen_bonds_accepted": 0, "angle_from_the_leaving_atom": 103}], "highest_filled_eV": -9.36, "lowest_empty_eV": 0.837}, "etchant_with_its_waters": {"molecules": "HO₂⁻ + 3 H₂O", "highest_filled_eV": -8.871, "imaginary_modes_counted_as_real_per_cm": ["54i"]}}, "mechanism": "associative: the centre takes a new group, and the bond breaks afterwards", "lowest_path_found": [{"point": "the reactants' complex", "molecules": "Si₃H₁₂N₄ + HO₂⁻ + 3 H₂O", "free_energy_at_25_C_kJ_per_mol": {"ωB97M-V": 35.4, "PBE0-D3(BJ)": 27.9, "r²SCAN-D4": 25.9, "LC-ωPBE-D3(BJ)": 36.1, "ωB97M-V in C-PCM": 41.9}, "energy_without_thermal_terms_by_ωB97M-V_kJ_per_mol": -42.6, "centre": "Si2", "centre's_charge": 1.74, "centre's_neighbours": [{"atoms": "Si2–N7", "group": "NH₂, which leaves", "length_ang": 1.733, "bond_order": 0.78, "charge": -1.01, "hydrogen_bonds_accepted": 1}, {"atoms": "Si2–N1", "group": "NH₂", "length_ang": 1.727, "bond_order": 0.78, "charge": -1.02, "hydrogen_bonds_accepted": 1, "angle_from_the_leaving_atom": 104}, {"atoms": "Si2–N3", "group": "NH(Si)", "length_ang": 1.723, "bond_order": 0.77, "charge": -1.19, "hydrogen_bonds_accepted": 1, "angle_from_the_leaving_atom": 105}, {"atoms": "Si2–N5", "group": "NH(Si)", "length_ang": 1.724, "bond_order": 0.77, "charge": -1.19, "hydrogen_bonds_accepted": 0, "angle_from_the_leaving_atom": 119}]}, {"point": "saddle 1", "what": "Between the two ends of its descents, Si2–O8 forms.", "unstable_mode_per_cm": "121i", "that_mode_mostly_changes": ["Si2–O8"], "free_energy_at_25_C_kJ_per_mol": {"ωB97M-V": 50.5, "PBE0-D3(BJ)": 51.3, "r²SCAN-D4": 45.7, "LC-ωPBE-D3(BJ)": 53.2, "ωB97M-V in C-PCM": 55.2}, "energy_without_thermal_terms_by_ωB97M-V_kJ_per_mol": -27.2, "centre": "Si2", "centre's_charge": 1.71, "centre's_neighbours": [{"atoms": "Si2–N7", "group": "NH₂, which leaves", "length_ang": 1.748, "bond_order": 0.74, "charge": -0.99, "hydrogen_bonds_accepted": 1}, {"atoms": "Si2–N1", "group": "NH₂", "length_ang": 1.746, "bond_order": 0.76, "charge": -1.01, "hydrogen_bonds_accepted": 1, "angle_from_the_leaving_atom": 116}, {"atoms": "Si2–N3", "group": "NH(Si)", "length_ang": 1.727, "bond_order": 0.77, "charge": -1.18, "hydrogen_bonds_accepted": 0, "angle_from_the_leaving_atom": 116}, {"atoms": "Si2–N5", "group": "NH(Si)", "length_ang": 1.761, "bond_order": 0.7, "charge": -1.19, "hydrogen_bonds_accepted": 0, "angle_from_the_leaving_atom": 99}, {"atoms": "Si2–O8", "group": "O(O)", "length_ang": 2.476, "bond_order": 0.16, "charge": -0.56, "hydrogen_bonds_accepted": 2, "angle_from_the_leaving_atom": 80}]}, {"point": "intermediate 1", "what": "an adduct", "molecules": "Si₃H₁₃N₄O₂⁻ + 3 H₂O", "free_energy_at_25_C_kJ_per_mol": {"ωB97M-V": 37.3, "PBE0-D3(BJ)": 38.5, "r²SCAN-D4": 32.6, "LC-ωPBE-D3(BJ)": 40.3, "ωB97M-V in C-PCM": 36.5}, "energy_without_thermal_terms_by_ωB97M-V_kJ_per_mol": -46.2, "centre": "Si2", "centre's_charge": 1.68, "centre's_neighbours": [{"atoms": "Si2–N7", "group": "NH₂, which leaves", "length_ang": 1.768, "bond_order": 0.72, "charge": -0.99, "hydrogen_bonds_accepted": 1}, {"atoms": "Si2–N1", "group": "NH₂", "length_ang": 1.766, "bond_order": 0.72, "charge": -1.01, "hydrogen_bonds_accepted": 1, "angle_from_the_leaving_atom": 118}, {"atoms": "Si2–N3", "group": "NH(Si)", "length_ang": 1.75, "bond_order": 0.73, "charge": -1.17, "hydrogen_bonds_accepted": 0, "angle_from_the_leaving_atom": 119}, {"atoms": "Si2–N5", "group": "NH(Si)", "length_ang": 1.819, "bond_order": 0.61, "charge": -1.19, "hydrogen_bonds_accepted": 0, "angle_from_the_leaving_atom": 94}, {"atoms": "Si2–O8", "group": "O(O)", "length_ang": 1.97, "bond_order": 0.37, "charge": -0.51, "hydrogen_bonds_accepted": 2, "angle_from_the_leaving_atom": 87}]}, {"point": "saddle 2", "what": "Between the two ends of its descents, H30 moves from O12 to N1.", "unstable_mode_per_cm": "1041i", "that_mode_mostly_changes": ["O12–H30", "N1–H30"], "free_energy_at_25_C_kJ_per_mol": {"ωB97M-V": 50.0, "PBE0-D3(BJ)": 45.5, "r²SCAN-D4": 37.5, "LC-ωPBE-D3(BJ)": 49.9, "ωB97M-V in C-PCM": 51.5}, "energy_without_thermal_terms_by_ωB97M-V_kJ_per_mol": -27.8, "centre": "Si2", "centre's_charge": 1.69, "centre's_neighbours": [{"atoms": "Si2–N7", "group": "NH₂, which leaves", "length_ang": 1.757, "bond_order": 0.73, "charge": -1.0, "hydrogen_bonds_accepted": 1}, {"atoms": "Si2–N1", "group": "NH₂", "length_ang": 1.89, "bond_order": 0.54, "charge": -0.88, "hydrogen_bonds_accepted": 1, "angle_from_the_leaving_atom": 91}, {"atoms": "Si2–N3", "group": "NH(Si)", "length_ang": 1.766, "bond_order": 0.7, "charge": -1.16, "hydrogen_bonds_accepted": 1, "angle_from_the_leaving_atom": 122}, {"atoms": "Si2–N5", "group": "NH(Si)", "length_ang": 1.751, "bond_order": 0.73, "charge": -1.17, "hydrogen_bonds_accepted": 0, "angle_from_the_leaving_atom": 118}, {"atoms": "Si2–O8", "group": "O(O)", "length_ang": 1.882, "bond_order": 0.43, "charge": -0.53, "hydrogen_bonds_accepted": 0, "angle_from_the_leaving_atom": 92}], "other_changing_bonds": [{"atoms": "N1–H30", "length_ang": 1.286, "bond_order": 0.45}, {"atoms": "O12–H30", "length_ang": 1.234, "bond_order": 0.42}]}, {"point": "intermediate 2", "what": "an adduct", "molecules": "Si₃H₁₃N₄O₂⁻ + 3 H₂O", "free_energy_at_25_C_kJ_per_mol": {"ωB97M-V": 25.6, "PBE0-D3(BJ)": 27.5, "r²SCAN-D4": 15.9, "LC-ωPBE-D3(BJ)": 29.8, "ωB97M-V in C-PCM": 31.8}, "energy_without_thermal_terms_by_ωB97M-V_kJ_per_mol": -61.2, "note": "It's the same molecule as intermediate 3, but for its conformer and any protons away from the centre, with a like group named as the one that leaves. So no saddle need be crossed between them.", "centre": "Si2", "centre's_charge": 1.71, "centre's_neighbours": [{"atoms": "Si2–N7", "group": "NH₂, which leaves", "length_ang": 1.749, "bond_order": 0.75, "charge": -1.01, "hydrogen_bonds_accepted": 1}, {"atoms": "Si2–N1", "group": "NH₃", "length_ang": 2.083, "bond_order": 0.36, "charge": -0.77, "hydrogen_bonds_accepted": 0, "angle_from_the_leaving_atom": 86}, {"atoms": "Si2–N3", "group": "NH(Si)", "length_ang": 1.749, "bond_order": 0.73, "charge": -1.18, "hydrogen_bonds_accepted": 0, "angle_from_the_leaving_atom": 120}, {"atoms": "Si2–N5", "group": "NH(Si)", "length_ang": 1.748, "bond_order": 0.73, "charge": -1.18, "hydrogen_bonds_accepted": 0, "angle_from_the_leaving_atom": 120}, {"atoms": "Si2–O8", "group": "O(O)", "length_ang": 1.76, "bond_order": 0.55, "charge": -0.59, "hydrogen_bonds_accepted": 0, "angle_from_the_leaving_atom": 96}]}, {"point": "intermediate 3", "what": "an adduct", "molecules": "Si₃H₁₃N₄O₂⁻ + 3 H₂O", "free_energy_at_25_C_kJ_per_mol": {"PBE0-D3(BJ)": 29.6, "r²SCAN-D4": 20.5, "LC-ωPBE-D3(BJ)": 34.3, "ωB97M-V in C-PCM": 36.0}, "energy_without_thermal_terms_by_ωB97M-V_kJ_per_mol": -63.2, "note": "It's the same molecule as intermediate 2, but for its conformer and any protons away from the centre, with a like group named as the one that leaves. So no saddle need be crossed between them.", "centre": "Si2", "centre's_charge": 1.69, "centre's_neighbours": [{"atoms": "Si2–N7", "group": "NH₃, which leaves", "length_ang": 2.036, "bond_order": 0.4, "charge": -0.77, "hydrogen_bonds_accepted": 0}, {"atoms": "Si2–N1", "group": "NH₂", "length_ang": 1.757, "bond_order": 0.74, "charge": -1.0, "hydrogen_bonds_accepted": 1, "angle_from_the_leaving_atom": 86}, {"atoms": "Si2–N3", "group": "NH(Si)", "length_ang": 1.804, "bond_order": 0.62, "charge": -1.17, "hydrogen_bonds_accepted": 0, "angle_from_the_leaving_atom": 174}, {"atoms": "Si2–N5", "group": "NH(Si)", "length_ang": 1.759, "bond_order": 0.71, "charge": -1.17, "hydrogen_bonds_accepted": 1, "angle_from_the_leaving_atom": 89}, {"atoms": "Si2–O9", "group": "O(O)", "length_ang": 1.718, "bond_order": 0.66, "charge": -0.59, "hydrogen_bonds_accepted": 0, "angle_from_the_leaving_atom": 87}]}, {"point": "saddle 3", "what": "Between the two ends of its descents, Si2–N7 breaks.", "unstable_mode_per_cm": "128i", "that_mode_mostly_changes": ["Si2–N7"], "free_energy_at_25_C_kJ_per_mol": {"ωB97M-V": 30.0, "PBE0-D3(BJ)": 34.3, "r²SCAN-D4": 23.8, "LC-ωPBE-D3(BJ)": 36.7, "ωB97M-V in C-PCM": 33.5}, "energy_without_thermal_terms_by_ωB97M-V_kJ_per_mol": -46.4, "note": "By ωB97M-V, with the thermal terms, it lies under a neighbouring minimum, and so is no barrier from that side.", "centre": "Si2", "centre's_charge": 1.74, "centre's_neighbours": [{"atoms": "Si2–N7", "group": "NH₃, which leaves", "length_ang": 2.494, "bond_order": 0.19, "charge": -0.81, "hydrogen_bonds_accepted": 0}, {"atoms": "Si2–N1", "group": "NH₂", "length_ang": 1.742, "bond_order": 0.77, "charge": -1.01, "hydrogen_bonds_accepted": 1, "angle_from_the_leaving_atom": 81}, {"atoms": "Si2–N3", "group": "NH(Si)", "length_ang": 1.724, "bond_order": 0.76, "charge": -1.19, "hydrogen_bonds_accepted": 0, "angle_from_the_leaving_atom": 84}, {"atoms": "Si2–N5", "group": "NH(Si)", "length_ang": 1.731, "bond_order": 0.76, "charge": -1.18, "hydrogen_bonds_accepted": 0, "angle_from_the_leaving_atom": 82}, {"atoms": "Si2–O8", "group": "O(O)", "length_ang": 1.72, "bond_order": 0.62, "charge": -0.61, "hydrogen_bonds_accepted": 0, "angle_from_the_leaving_atom": 174}]}, {"point": "the products' complex", "molecules": "Si₃H₁₂N₃O₃⁻ + NH₃ + 2 H₂O", "free_energy_at_25_C_kJ_per_mol": {"ωB97M-V": -27.8, "PBE0-D3(BJ)": -24.7, "r²SCAN-D4": -37.9, "LC-ωPBE-D3(BJ)": -22.6, "ωB97M-V in C-PCM": -28.2}, "energy_without_thermal_terms_by_ωB97M-V_kJ_per_mol": -112.5, "centre": "Si2", "centre's_charge": 1.71, "centre's_neighbours": [{"atoms": "Si2–N7", "group": "NH₃, which leaves", "length_ang": 4.881, "bond_order": 0, "charge": -0.85, "hydrogen_bonds_accepted": 1}, {"atoms": "Si2–N1", "group": "NH₃", "length_ang": 2.039, "bond_order": 0.38, "charge": -0.76, "hydrogen_bonds_accepted": 0}, {"atoms": "Si2–N3", "group": "NH(Si)", "length_ang": 1.746, "bond_order": 0.73, "charge": -1.18, "hydrogen_bonds_accepted": 0}, {"atoms": "Si2–N5", "group": "NH(Si)", "length_ang": 1.747, "bond_order": 0.72, "charge": -1.18, "hydrogen_bonds_accepted": 0}, {"atoms": "Si2–O8", "group": "O(O)", "length_ang": 1.854, "bond_order": 0.45, "charge": -0.55, "hydrogen_bonds_accepted": 0}, {"atoms": "Si2–O11", "group": "O", "length_ang": 1.627, "bond_order": 0.84, "charge": -1.05, "hydrogen_bonds_accepted": 3}]}], "barrier": {"at_25_C_kJ_per_mol": {"ωB97M-V": 50.5, "PBE0-D3(BJ)": 51.3, "r²SCAN-D4": 45.7, "LC-ωPBE-D3(BJ)": 53.2, "ωB97M-V in C-PCM": 55.2}, "range_over_the_methods_kJ_per_mol": 9.5, "that_range_as_percent_of_ωB97M-V's_barrier": 19, "by_ωB97M-V_it_runs": "from the separate reactants to saddle 1", "its_parts_by_ωB97M-V_kJ_per_mol": {"energy_in_a_vacuum": -64.1, "the_continuum": 36.9, "zero_point_energy": 15.3, "thermal_enthalpy": -5.3, "minus_T_times_entropy": 67.7}, "the_same_rise_by_the_structures'_B3LYP-D4_kJ_per_mol": 58.2}, "rates": [{"celsius": 25, "barrier_by_ωB97M-V_kJ_per_mol": 50.5, "log10_of_the_rate_per_second_with_1_mol_per_L_of_etchant": {"ωB97M-V": 3.9, "PBE0-D3(BJ)": 3.8, "r²SCAN-D4": 4.8, "LC-ωPBE-D3(BJ)": 3.5, "ωB97M-V in C-PCM": 3.1}, "log10_of_the_dilute_rate_constant_from_the_separate_reactants_by_ωB97M-V_L_per_mol_s": 3.9}, {"celsius": 80, "barrier_by_ωB97M-V_kJ_per_mol": 63.3, "log10_of_the_rate_per_second_with_1_mol_per_L_of_etchant": {"ωB97M-V": 3.5, "PBE0-D3(BJ)": 3.5, "r²SCAN-D4": 4.3, "LC-ωPBE-D3(BJ)": 3.2, "ωB97M-V in C-PCM": 2.9}}], "net_reaction": {"about": "That bond's reaction with the neutral reagent, between separate molecules in the continuum with no explicit water, each at 1 mol/L but for water, which is pure. Against eight measured equilibria, ωB97M-V's net reactions are 28 kJ/mol (109%) too favourable for the four in which HF replaces a borate's OH, and 6 (47%) off on average for the rest.", "smiles": "N[Si](N)(N[SiH3])N[SiH3] + OO >> N + N[Si](N[SiH3])(N[SiH3])OO", "free_energy_at_25_C_kJ_per_mol": {"ωB97M-V": -34.4, "PBE0-D3(BJ)": -30.9, "r²SCAN-D4": -38.9, "LC-ωPBE-D3(BJ)": -30.2, "CCSD(T)": -33.7, "ωB97M-V in C-PCM": -39.4}, "energy_without_thermal_terms_by_ωB97M-V_kJ_per_mol": -34.2}, "other_saddles_or_held_points": {"about": "These are the structures' own B3LYP-D4 energies, with no thermal terms, above the reactants' complex. None is on the paths above.", "list": [{"between": ["the products' complex", "an adduct"], "is_a_saddle": true, "energy_kJ_per_mol": 22.3, "changing_bonds_ang": ["Si–N 2.58"]}, {"between": ["an adduct", "an adduct"], "is_a_saddle": true, "energy_kJ_per_mol": 28.9, "changing_bonds_ang": ["N–H 1.27", "O–H 1.26"]}, {"between": ["an adduct", "an adduct"], "is_a_saddle": true, "energy_kJ_per_mol": 31.6, "changing_bonds_ang": ["O–H 1.24", "O–H 1.19"]}, {"between": ["an adduct", "an adduct"], "is_a_saddle": true, "energy_kJ_per_mol": 35.8, "changing_bonds_ang": ["N–H 1.23", "O–H 1.30"]}, {"between": ["intermediate 3", "a side reaction's product"], "is_a_saddle": true, "energy_kJ_per_mol": 36.0, "changing_bonds_ang": ["Si–O 1.95", "Si–O 2.53", "N–H 1.27", "O–H 1.22"]}, {"between": ["an adduct", "an adduct"], "is_a_saddle": true, "energy_kJ_per_mol": 55.0, "changing_bonds_ang": ["Si–O 2.50", "O–H 1.02", "O–H 1.55"]}, {"between": ["an adduct", "an adduct"], "is_a_saddle": true, "energy_kJ_per_mol": 55.9, "changing_bonds_ang": ["Si–O 2.50"]}, {"between": ["the reactants' complex", "an adduct"], "is_a_saddle": true, "energy_kJ_per_mol": 58.8, "changing_bonds_ang": ["Si–O 2.31", "O–H 1.30", "O–H 1.14"]}]}, "starts_in_the_search": 9095, "series": ["Si–NH₂, with NH₂ or NHSiH₃ on the centre, in which what changes is the number of NHSiH₃ groups on the centre", "Si(NHSiH₃)₂(NH₂)–NH₂ with each etchant"], "structures_ang": {"the separate cluster": ["N -2.078 -1.458 -0.126", "Si -0.740 -0.382 -0.084", "N -0.831 1.268 -0.572", "N 0.408 -1.050 -1.188", "Si 1.712 -0.251 -1.990", "N -0.308 -0.267 1.584", "Si 0.581 0.983 2.375", "H -2.837 -1.350 0.543", "H -2.434 -1.792 -1.020", "H -0.946 1.498 -1.558", "H -1.343 1.936 0.000", "H 0.391 -2.064 -1.290", "H 2.580 0.507 -1.050", "H 2.537 -1.284 -2.667", "H 1.243 0.717 -3.017", "H -0.499 -1.092 2.153", "H 1.868 1.288 1.695", "H -0.177 2.261 2.452", "H 0.874 0.532 3.760"], "the reactants' complex": ["N 0.626 -1.187 1.859", "Si -0.479 -0.502 0.723", "N 0.109 0.872 -0.135", "Si 0.166 2.502 0.441", "N -1.870 0.047 1.581", "Si -2.455 -0.481 3.120", "N -0.654 -1.736 -0.481", "O 2.194 -0.285 -1.847", "O 1.736 -1.667 -2.047", "O -1.388 1.064 -2.685", "O 1.111 0.878 -3.874", "O 3.224 -0.521 0.595", "H 0.712 -0.781 2.789", "H 0.717 -2.200 1.914", "H 0.881 0.608 -0.778", "H 0.759 2.628 1.802", "H -1.196 3.091 0.502", "H 0.992 3.296 -0.502", "H -2.498 0.673 1.073", "H -2.659 -1.954 3.175", "H -3.754 0.191 3.371", "H -1.515 -0.135 4.218", "H -0.826 -2.686 -0.151", "H -1.307 -1.534 -1.239", "H 0.914 -1.718 -1.490", "H -1.054 1.008 -1.765", "H -0.557 0.993 -3.213", "H 1.573 0.413 -3.084", "H 1.201 0.269 -4.621", "H 2.890 -0.405 -0.345", "H 2.407 -0.741 1.095"], "saddle 1": ["N -0.366 -0.170 2.346", "Si -0.329 -0.304 0.605", "N -0.318 1.186 -0.267", "Si -1.609 1.797 -1.228", "N -1.908 -0.958 0.179", "Si -2.367 -2.080 -1.041", "N 0.687 -1.574 -0.035", "O 1.911 0.615 1.126", "O 2.376 -0.222 2.230", "O 3.356 0.427 -1.095", "O 1.364 -0.991 -2.663", "O 1.446 2.901 2.291", "H -1.105 -0.690 2.818", "H -0.323 0.772 2.734", "H 0.505 1.781 -0.196", "H -1.936 0.952 -2.407", "H -2.876 1.990 -0.472", "H -1.181 3.129 -1.736", "H -2.679 -0.638 0.765", "H -3.844 -2.037 -1.201", "H -1.992 -3.488 -0.719", "H -1.733 -1.772 -2.348", "H 0.340 -2.522 0.120", "H 1.657 -1.539 0.272", "H 1.495 -0.464 2.613", "H 2.741 -0.010 -1.718", "H 2.843 0.466 -0.234", "H 1.019 -1.240 -1.756", "H 0.712 -0.365 -3.010", "H 0.492 3.038 2.198", "H 1.621 2.013 1.829"], "intermediate 1": ["N 0.468 -1.245 1.803", "Si 0.132 -0.535 0.221", "N -0.360 1.138 0.080", "Si -1.884 1.657 -0.520", "N -1.551 -1.192 0.008", "Si -2.730 -1.541 1.193", "N 0.760 -1.367 -1.207", "O 1.920 0.269 0.410", "O 2.903 -0.741 0.766", "O 2.650 1.539 -1.898", "O 0.545 0.295 -3.392", "O 2.132 1.930 2.509", "H -0.124 -1.992 2.157", "H 0.711 -0.616 2.568", "H 0.347 1.868 0.152", "H -1.786 3.137 -0.693", "H -2.247 1.102 -1.855", "H -3.040 1.417 0.382", "H -1.808 -1.469 -0.939", "H -2.529 -2.845 1.899", "H -4.083 -1.603 0.573", "H -2.751 -0.511 2.265", "H 0.313 -2.255 -1.429", "H 1.770 -1.494 -1.242", "H 2.332 -1.320 1.333", "H 1.950 1.226 -2.508", "H 2.435 1.075 -1.050", "H -0.302 0.762 -3.341", "H 0.544 -0.330 -2.600", "H 2.030 1.328 1.721", "H 1.252 2.315 2.633"], "saddle 2": ["N 1.599 -0.527 -1.034", "Si 0.234 0.060 0.133", "N -0.320 -1.592 0.420", "Si -1.241 -2.051 1.804", "N 1.327 0.812 1.275", "Si 0.926 1.929 2.521", "N -0.457 1.058 -1.138", "O -1.067 0.631 1.367", "O -2.375 0.987 0.869", "O -1.741 -2.098 -2.162", "O 0.982 3.439 -1.200", "O 0.705 -1.580 -3.141", "H 2.241 -1.183 -0.581", "H 2.183 0.255 -1.341", "H 0.239 -2.343 0.017", "H -1.317 -3.540 1.796", "H -2.650 -1.568 1.761", "H -0.666 -1.662 3.120", "H 2.322 0.640 1.147", "H 0.260 1.356 3.722", "H 0.128 3.102 2.078", "H 2.229 2.477 3.012", "H -1.517 -1.912 -1.227", "H -0.345 0.716 -2.091", "H -1.431 1.323 -0.999", "H -0.859 -1.953 -2.610", "H -2.904 0.197 1.086", "H 0.451 2.588 -1.175", "H 0.668 3.900 -1.992", "H 1.165 -1.090 -2.105", "H 1.230 -2.371 -3.331"], "intermediate 2": ["N -1.054 -2.801 0.704", "Si -0.247 -0.980 0.092", "N 0.486 -1.832 -1.248", "Si 1.069 -1.066 -2.675", "N -1.890 -0.407 -0.075", "Si -2.342 1.215 -0.434", "N 0.545 -0.931 1.650", "O 0.297 0.608 -0.440", "O 1.577 1.104 0.068", "O 0.791 2.842 1.792", "O -0.696 0.994 3.295", "O 2.319 2.702 -1.817", "H -1.693 -3.200 0.010", "H -0.337 -3.511 0.880", "H 0.427 -2.847 -1.299", "H 1.404 -2.155 -3.638", "H 2.307 -0.266 -2.491", "H 0.073 -0.189 -3.348", "H -2.662 -1.070 -0.045", "H -1.952 1.712 -1.782", "H -1.901 2.222 0.563", "H -3.837 1.231 -0.415", "H 0.780 -1.802 2.120", "H 1.370 -0.328 1.615", "H -0.357 0.221 2.769", "H 1.128 2.150 1.105", "H 1.587 3.158 2.242", "H -0.227 1.745 2.865", "H -1.587 -2.703 1.573", "H 2.593 2.133 -2.551", "H 2.026 2.049 -1.083"], "intermediate 3": ["N -1.033 0.821 1.760", "Si -0.408 -0.080 0.387", "N 0.751 -1.074 1.348", "Si 2.361 -1.453 0.905", "N -1.271 -1.458 -0.285", "Si -1.055 -3.064 0.321", "N -1.558 1.145 -0.762", "O 0.825 1.045 -1.848", "O 0.949 0.495 -0.495", "O 0.885 3.546 -1.206", "O 0.186 -1.271 -2.958", "O 0.247 3.390 1.527", "H -0.831 0.455 2.689", "H -1.991 1.166 1.739", "H 0.511 -1.271 2.318", "H 3.346 -0.336 0.995", "H 2.860 -2.502 1.846", "H 2.470 -2.017 -0.465", "H -2.147 -1.313 -0.787", "H -1.238 -3.220 1.788", "H 0.238 -3.687 -0.054", "H -2.124 -3.884 -0.324", "H -1.002 1.238 -1.629", "H -2.500 0.816 -0.984", "H 0.486 3.443 0.573", "H 1.792 3.863 -1.325", "H 0.897 2.569 -1.506", "H -0.320 -1.581 -2.183", "H 0.484 -0.362 -2.648", "H -0.161 2.494 1.633", "H -1.649 2.086 -0.372"], "saddle 3": ["N -2.134 0.436 -0.569", "Si -0.408 0.200 -0.534", "N 0.466 1.240 0.528", "Si 1.498 2.590 0.323", "N 0.393 -0.477 -1.911", "Si 1.415 -1.866 -1.876", "N -0.482 2.200 -2.023", "O -0.343 -1.272 0.353", "O -0.298 -1.135 1.813", "O 2.280 -1.455 2.204", "O -2.530 0.281 2.281", "O -1.231 -3.449 2.584", "H -2.539 1.178 -1.132", "H -2.667 -0.421 -0.723", "H 0.535 0.780 1.441", "H 0.770 3.872 0.111", "H 2.421 2.443 -0.837", "H 2.317 2.737 1.554", "H 0.319 -0.007 -2.809", "H 0.703 -3.160 -1.706", "H 2.116 -1.922 -3.189", "H 2.452 -1.790 -0.814", "H 0.399 2.533 -2.421", "H -1.058 1.920 -2.821", "H -0.944 3.015 -1.612", "H 1.287 -1.330 2.063", "H 2.645 -1.490 1.308", "H -1.702 -0.275 2.243", "H -2.605 0.529 1.330", "H -2.195 -3.358 2.562", "H -0.881 -2.547 2.280"], "the products' complex": ["N -1.108 -1.228 0.039", "Si 0.438 -0.017 0.589", "N 1.467 -1.424 0.697", "Si 3.151 -1.356 1.046", "N -0.483 0.476 1.990", "Si 0.051 1.653 3.126", "N -2.475 -0.750 -3.259", "O 1.854 0.997 1.224", "O 2.219 2.037 0.274", "O -2.080 1.749 -1.299", "O 0.315 0.814 -0.804", "O 0.338 -0.694 -3.019", "H -1.946 -0.670 -0.147", "H -0.888 -1.711 -0.836", "H 1.085 -2.354 0.537", "H 3.654 -2.756 0.897", "H 3.955 -0.529 0.109", "H 3.505 -0.949 2.433", "H -0.639 -0.776 -3.178", "H -1.090 1.852 4.073", "H 0.346 2.992 2.552", "H 1.209 1.253 3.970", "H -2.686 0.038 -2.640", "H -2.918 -0.554 -4.159", "H -2.331 2.271 -0.524", "H -1.366 -1.944 0.723", "H -2.947 -1.570 -2.871", "H -1.148 1.409 -1.091", "H 1.529 1.812 -0.433", "H -1.394 0.062 2.175", "H 0.384 -0.132 -2.194"]}, "run_times": ["search by a learned potential (OrbMol-v2) plus a model of solvation (31 atoms): 753 s on 32 vCPUs (AMD EPYC).", "convergence of saddles, with the descents to their ends, by B3LYP-D4 in C-PCM water, in PySCF, 10 runs (31 atoms): 385 to 1,277 s each on 16 vCPUs (AMD EPYC, Intel Xeon).", "relaxation of the lowest candidates by B3LYP-D4 in C-PCM water, in PySCF, 5 runs (31 atoms): 489 to 693 s each on 16 vCPUs (AMD EPYC, Intel Xeon).", "vibrations by B3LYP-D4 in C-PCM water, in PySCF, 8 runs (31 atoms): 533 to 1,235 s each on 32 vCPUs (AMD EPYC).", "def2-TZVPD single points in PySCF, in four functionals in SMD water, and in ωB97M-V also in C-PCM and a vacuum, 13 runs (31 atoms): 556 to 835 s each on 8 vCPUs (AMD EPYC, Intel Xeon).", "search by a learned potential (OrbMol-v2) plus a model of solvation, 3 runs (12 to 19 atoms): 154 to 451 s each on 16 vCPUs (AMD EPYC).", "relaxation of the lowest candidates by B3LYP-D4 in C-PCM water, in PySCF, 2 runs (19 atoms): 219 to 284 s each on 8 vCPUs (AMD EPYC, Intel Xeon).", "vibrations by B3LYP-D4 in C-PCM water, in PySCF, 2 runs (19 atoms): 234 to 282 s each on 16 vCPUs (AMD EPYC, Intel Xeon).", "relaxation of the lowest candidates by B3LYP-D4 in C-PCM water, in PySCF, 3 runs (4 to 12 atoms): 19 to 139 s each on 4 vCPUs (AMD EPYC, Intel Xeon).", "vibrations by B3LYP-D4 in C-PCM water, in PySCF, 3 runs (4 to 12 atoms): 12 to 170 s each on 4 vCPUs (AMD EPYC).", "search by a learned potential (OrbMol-v2) plus a model of solvation, 2 runs (4 atoms): 14 to 60 s each on 4 vCPUs (AMD EPYC).", "def2-TZVPD single points in PySCF, in four functionals in SMD water, and in ωB97M-V also in C-PCM and a vacuum, 5 runs (4 to 19 atoms): 14 to 304 s each on 4 vCPUs (AMD EPYC, Intel Xeon)."]}